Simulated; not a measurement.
{"formula": "Ti6C2ON3", "space_group": "C2/m", "property": "Bader charges", "method": {"name": "r²SCAN, with Bader's analysis of the density", "program": "our DFT code", "known_error": "In our tests on over 100 crystals, our DFT code's and VASP's mean charges of an element differed by 0.01 e in the median, and by about 0.3 e at most, in perchlorates, where our DFT code's match a calculation with all the electrons."}, "notes": ["A Bader charge is not an oxidation state: in a salt it's usually smaller, and in an alloy it also counts how the atoms share the space.", "Our own script averages the atoms' charges, and gives any maximum of the density on a bond between two like atoms of a non-metal or metalloid to those atoms.", "Electrons between the atoms, as in an electride, count as an atom's unless the density has a maximum there."], "structure": {"cell": {"a": 5.248, "b": 9.069, "c": 5.233, "beta": 109.75}, "sites": [["Ti", "4i", 0.2654, 0, 0.7385], ["Ti", "8j", 0.2417, 0.3247, 0.7527], ["C", "4g", 0, 0.3342, 0], ["O", "2a", 0, 0, 0], ["N", "2d", 0, 0.5, 0.5], ["N", "4h", 0, 0.1668, 0.5]], "relaxed_in": "r²SCAN", "starting_structure": "a calculated one from the Alexandria database"}, "values": {"mean_charges_e": {"Ti": 1.8, "C": -1.98, "O": -1.44, "N": -1.8}, "mean_basin_volumes_Å3": {"Ti": 7.9, "C": 12.2, "O": 11.0, "N": 11.5}}, "ground_state": {"method": "r²SCAN", "program": "our DFT code", "energy_above_hull_meV_per_atom": 0, "magnetic_order": "none"}, "run_times": {"this_property": ["Our DFT code, r²SCAN single point with Bader charges (12 atoms, 768 k-points): 15 s on 16 vCPUs (AMD EPYC)."]}}